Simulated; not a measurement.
{"formula": "Na2LiRhH6", "space_group": "P-3m1", "property": "Bader charges", "method": {"name": "r²SCAN, with Bader's analysis of the density", "program": "our DFT code", "known_error": "In our tests on over 100 crystals, our DFT code's and VASP's mean charges of an element differed by 0.01 e in the median, and by about 0.3 e at most, in perchlorates, where our DFT code's match a calculation with all the electrons."}, "notes": ["A Bader charge is not an oxidation state: in a salt it's usually smaller, and in an alloy it also counts how the atoms share the space.", "Our own script averages the atoms' charges, and gives any maximum of the density on a bond between two like atoms of a non-metal or metalloid to those atoms.", "The remaining notes are on the crystal's structure and ground state.", "The gap in r²SCAN is typically 20 to 30% too narrow, by our tests."], "values": {"mean_charges_e": {"Na": 0.86, "Li": 0.88, "Rh": -0.01, "H": -0.43}, "mean_basin_volumes_Å3": {"Na": 10.2, "Li": 3.6, "Rh": 18.3, "H": 12.0}}, "structure": {"cell": {"a": 5.183, "c": 4.957}, "sites": [["Na", "2d", "1/3", "2/3", 0.354], ["Li", "1a", 0, 0, 0], ["Rh", "1b", 0, 0, 0.5], ["H", "6i", 0.1488, 0.8512, 0.6987]], "relaxed_in": "r²SCAN", "starting_structure": "a calculated one, made by putting other elements into a structure from the Materials Project or the Crystallography Open Database and relaxing it with the learned potential PET-OMat"}, "ground_state": {"method": "r²SCAN", "program": "our DFT code", "energy_above_hull_meV_per_atom": 0, "magnetic_order": "none"}, "run_times": {"this_property": ["Our DFT code, r²SCAN single point with Bader charges (10 atoms, 392 k-points): 14 s on 4 vCPUs (Intel Xeon)."]}}